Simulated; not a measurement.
{"material": "amorphous Si₃₀Ge₁₇Se₅₃", "family": "selector and phase-change alloys", "design": {"base": "Se", "second": "Si", "second_percent": 30, "third": "Ge", "third_percent": 17, "fourth": null, "fourth_percent": 0}, "nominal_atomic_percent": {"Ge": 17.0, "Se": 53.0, "Si": 30.0}, "method": "One cell of this glass, which learned potentials quenched from the melt and DFT then relaxed. One cell's values scatter about the glass's. The melts were cooled under a load, which was chosen to bring six trial glasses near their measured densities. So fast a quench leaves more disorder than a real glass has, and the composition may really crystallise or unmix. VASP then calculated the cells in r²SCAN+rVV10 at one k-point, without spin. A cell counts as relaxed if no force is over 0.15 eV/Å. A learned potential proposes how the ions follow a strain or a field, and directions in which it slides are pinned. That can leave one cell's modulus a fifth too high. The moduli are Voigt's averages, an upper bound. Neighbours are counted within 0.4 Å of the sum of their covalent radii but not across four-membered rings, and their means are over the atoms. The mean bond length averages each kind of bond's median. The formation energy is from the elements' crystals and molecules, whose runs had their own cutoff and k-meshes, with no correction. The electrons' responses are plain r²SCAN's. The spectrum is of independent electrons on a finer mesh, with the empty bands raised by HSE06's shift. Tauc's line is fitted where α is 100,000 to 400,000 per cm. The index is at 1550 nm, from that spectrum alone. The index leaves out the defects' absorption, below the Tauc gap or under 0.25 eV in r²SCAN. A nearly gapless cell's index can be a fifth from the others'.", "check_against_measurements": {"summary": "Against measurements on chalcogenide films and glasses, this method's mean error, and its root-mean-square error in a change, were: density 3% low and 4% (32 cases, and 1 with no value); Young's modulus 14% low and 20% (32 cases); index 7% high and 11% (18 cases); dielectric constant κ 4% high and 24% (8 cases, and 2 with no value); Tauc gap 22% low and 29% (27 cases). Over amorphous materials of all sorts, they were 1% high and 2% for 50 bond lengths, and 1% high and 13% for 53 coordination numbers. Between like materials the Tauc gap did no better than predicting no change. There were too few cases to judge dielectric constant κ. No formation energy or thermal conductivity was compared.", "properties": {"density": {"bar": "met", "least_change_taken_as_resolved": "10%"}, "Young's modulus": {"bar": "missed, with an error in a change of 20%, against a bar of 13% and 44% for predicting no change", "least_change_taken_as_resolved": "22%"}, "refractive index": {"bar": "missed, with an error in a change of 11%, against a bar of 3.5% and 22% for predicting no change", "least_change_taken_as_resolved": "13%"}, "mean bond length": {"bar": "missed, with an error in a change of 2.7% among films, against a bar of 2% and 22% for predicting no change", "least_change_taken_as_resolved": "4%"}, "mean coordination number": {"bar": "missed, with an error in a change of 13% (15% among films), against a bar of 10% and 69% for predicting no change", "least_change_taken_as_resolved": "17%"}}, "failed": {"Tauc gap, between like materials": "an error in a change of 29%, against a bar of 9% and 24% for predicting no change"}}, "atoms_in_the_cell": {"Ge": 17, "Se": 53, "Si": 30}, "density_g_per_cm3": 3.696, "youngs_modulus_gpa": 26.402, "mean_coordination": 2.92, "mean_bond_length_angstrom": 2.377, "formation_energy_ev_per_atom": -0.234, "bulk_modulus_gpa": 17.504, "shear_modulus_gpa": 10.573, "failures": [], "structure_from_the_learned_potential": {"cubic_cell_side_angstrom": 14.042, "positions_angstrom": {"Ge": [[4.151, 9.584, 0.011], [9.765, 9.544, 5.345], [3.108, 2.341, 9.957], [12.124, 5.969, 6.145], [1.274, 10.846, 8.206], [12.941, 8.677, 13.276], [5.208, 12.218, 10.25], [0.792, 10.118, 12.336], [10.772, 6.463, 3.072], [4.031, 7.366, 4.023], [3.803, 11.398, 8.279], [2.583, 4.591, 12.537], [9.611, 6.233, 6.842], [7.594, 8.335, 12.004], [12.341, 11.644, 11.493], [2.784, 7.393, 11.887], [1.762, 0.483, 8.07]], "Se": [[6.26, 10.158, 3.429], [8.007, 4.094, 6.155], [0.947, 12.772, 6.374], [1.432, 8.771, 10.399], [11.265, 12.857, 13.444], [13.747, 0.865, 3.825], [0.732, 2.613, 7.318], [6.654, 11.947, 13.66], [4.922, 3.121, 0.799], [5.145, 13.918, 2.708], [10.88, 9.544, 12.22], [5.598, 6.326, 5.474], [9.992, 6.563, 0.826], [1.601, 9.178, 6.258], [12.0, 2.228, 12.169], [9.187, 10.32, 1.512], [7.398, 4.42, 2.9], [8.119, 0.444, 11.736], [10.078, 8.799, 7.809], [2.708, 11.135, 3.679], [7.052, 10.323, 6.832], [5.098, 6.804, 1.938], [7.551, 4.921, 13.098], [6.73, 7.095, 8.836], [7.897, 10.244, 10.455], [3.156, 6.31, 8.266], [4.47, 4.541, 10.718], [11.102, 3.929, 3.189], [12.221, 9.521, 4.793], [0.79, 4.57, 10.74], [8.212, 0.563, 7.99], [10.869, 12.21, 9.631], [13.38, 4.867, 0.147], [5.119, 0.866, 9.709], [4.672, 12.95, 6.583], [13.713, 6.27, 7.884], [12.721, 9.896, 1.3], [0.443, 6.933, 3.031], [8.977, 7.185, 4.492], [0.21, 13.803, 9.913], [11.538, 3.641, 8.694], [3.999, 2.705, 4.976], [11.938, 0.184, 6.829], [1.533, 13.628, 1.0], [8.864, 0.968, 4.425], [3.212, 12.348, 11.688], [2.055, 8.495, 0.061], [8.776, 1.879, 0.959], [1.742, 3.399, 1.917], [4.985, 8.781, 11.931], [11.365, 5.874, 11.454], [7.919, 3.826, 9.736], [2.473, 1.893, 12.374]], "Si": [[11.92, 6.511, 13.581], [8.939, 2.125, 6.454], [4.298, 9.732, 4.574], [8.935, 2.768, 3.063], [2.123, 3.794, 4.168], [12.14, 14.004, 9.1], [6.475, 3.679, 11.48], [12.251, 3.75, 5.26], [4.98, 7.416, 7.37], [12.644, 7.391, 4.313], [2.917, 12.877, 5.193], [0.277, 2.697, 5.114], [3.403, 0.755, 3.914], [4.792, 9.719, 6.9], [4.439, 1.355, 13.439], [7.898, 9.082, 8.512], [3.841, 13.651, 0.852], [10.961, 10.777, 0.162], [4.364, 11.856, 13.568], [5.83, 8.959, 1.561], [11.137, 1.862, 10.069], [8.787, 1.699, 9.92], [7.165, 3.512, 0.804], [7.484, 9.783, 0.042], [12.963, 4.304, 12.002], [1.999, 6.155, 4.569], [6.051, 1.394, 11.716], [1.536, 6.995, 6.786], [1.56, 1.214, 2.562], [11.196, 2.354, 6.816]]}}, "structure_relaxed_by_dft": {"cubic_cell_side_angstrom": 14.118, "positions_angstrom": {"Ge": [[4.158, 9.621, 0.064], [9.905, 9.562, 5.543], [3.096, 2.355, 10.03], [12.369, 5.97, 5.997], [1.215, 10.968, 8.219], [13.099, 8.733, 13.35], [5.309, 12.234, 10.23], [0.897, 10.189, 12.472], [10.878, 6.65, 2.915], [4.007, 7.384, 4.075], [3.758, 11.426, 8.329], [2.617, 4.686, 12.58], [9.911, 6.239, 6.366], [7.617, 8.221, 12.171], [12.407, 11.768, 11.606], [2.806, 7.401, 11.872], [1.783, 0.452, 8.079]], "Se": [[6.288, 10.129, 3.471], [8.232, 4.545, 6.451], [0.934, 12.839, 6.349], [1.454, 8.849, 10.457], [11.243, 12.881, 13.618], [13.835, 0.888, 3.765], [0.731, 2.601, 7.28], [6.708, 11.929, 13.694], [4.958, 3.048, 0.901], [5.163, 13.933, 2.695], [11.009, 9.605, 12.284], [5.545, 6.3, 5.574], [10.089, 6.588, 0.706], [1.638, 9.221, 6.292], [12.012, 2.29, 12.251], [9.202, 10.29, 1.517], [7.458, 4.585, 2.909], [8.148, 0.459, 11.768], [9.882, 8.118, 7.918], [2.747, 11.147, 3.689], [7.03, 10.187, 6.985], [5.074, 6.797, 1.986], [7.438, 4.998, 13.265], [6.409, 7.017, 9.087], [8.033, 10.058, 10.509], [3.01, 6.266, 8.297], [4.483, 4.581, 10.742], [11.196, 4.062, 3.201], [12.302, 9.582, 4.925], [0.815, 4.536, 10.767], [8.164, 0.933, 7.992], [10.876, 12.35, 9.733], [13.509, 4.904, 0.111], [5.112, 0.88, 9.779], [4.651, 12.993, 6.62], [13.645, 6.477, 7.905], [12.773, 9.904, 1.341], [0.474, 7.023, 3.0], [9.042, 7.412, 4.345], [0.203, 13.911, 9.921], [11.688, 3.712, 8.814], [4.014, 2.698, 4.926], [11.935, 0.247, 6.892], [1.597, 13.679, 0.96], [8.84, 1.3, 4.572], [3.302, 12.299, 11.674], [2.089, 8.462, 0.021], [8.875, 1.984, 1.022], [1.781, 3.403, 1.878], [5.036, 8.785, 12.058], [11.522, 5.947, 11.471], [8.042, 3.958, 9.996], [2.531, 1.933, 12.474]], "Si": [[12.079, 6.571, 13.596], [9.156, 2.421, 6.577], [4.314, 9.741, 4.611], [9.03, 2.963, 3.06], [2.141, 3.816, 4.12], [12.177, 14.115, 9.171], [6.452, 3.72, 11.61], [12.412, 3.734, 5.234], [4.836, 7.384, 7.441], [12.734, 7.508, 4.21], [2.925, 12.923, 5.194], [0.34, 2.685, 5.071], [3.421, 0.722, 3.889], [4.729, 9.691, 6.959], [4.493, 1.344, 13.521], [7.706, 8.841, 8.654], [3.907, 13.672, 0.806], [10.997, 10.772, 0.186], [4.407, 11.867, 13.604], [5.836, 8.947, 1.591], [11.204, 1.907, 10.138], [8.856, 1.815, 10.041], [7.169, 3.544, 0.866], [7.495, 9.744, 0.057], [13.07, 4.326, 12.046], [1.963, 6.171, 4.59], [6.075, 1.418, 11.776], [1.472, 7.05, 6.796], [1.603, 1.196, 2.518], [11.413, 2.464, 6.909]]}}, "run_times": ["melt and quench on a learned NEP in LAMMPS, and an anneal on PET-MAD-S 1.6, 6 runs (100 atoms): 1,496 to 1,536 s each on 4 vCPUs (AMD EPYC).", "r²SCAN+rVV10 relaxation in VASP, 6 runs (100 atoms): 563 to 1,975 s each on 16 vCPUs (AMD EPYC).", "r²SCAN response to a field in VASP, 4 runs (100 atoms): 977 to 2,555 s each on 16 vCPUs (AMD EPYC, Intel Xeon).", "r²SCAN+rVV10 force constants in VASP, 4 runs (100 atoms): 397 to 1,059 s each on 16 vCPUs (AMD EPYC).", "r²SCAN+rVV10 elastic constants in VASP, 6 runs (100 atoms): 877 to 1,376 s each on 16 vCPUs (AMD EPYC).", "HSE06 levels in VASP, 4 runs (100 atoms): 88 to 185 s each on 16 vCPUs (AMD EPYC, Intel Xeon).", "r²SCAN optical spectrum in VASP, 4 runs (100 atoms): 424 to 729 s each on 16 vCPUs (AMD EPYC)."]}